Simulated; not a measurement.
{"formula": "CsPuSeS", "space_group": "R3m", "property": "effective masses", "method": {"name": "r²SCAN+rVV10 without spin–orbit coupling or phonons, as the bare bands' conductivity masses, averaged over each edge's carriers at 300 K", "program": "The DFT code and BoltzTraP2 26.3.1", "known_error": "We have no test on magnets or on bands as narrow as its electrons', whose masses depend strongly on the functional, and whose real carriers often hop as small polarons."}, "notes": ["A carrier's mass is the harmonic mean over directions.", "The distance to the next band is the least at one k-point, among the states within 0.1 eV of the edge.", "The masses are averaged over magnetic domains.", "A density-of-states mass is that of one band with both spins which would hold as many carriers.", "The moments are held in their order, which a real crystal may have lost at 300 K. Another order, even of nearly the same energy, can halve or double a heavy mass.", "Values are capped at 50 mₑ. A heavier mass is only rough, and the interpolation's noise can make it far too light.", "In reality an actinide's 5f bands are much changed by spin–orbit coupling and by correlation, which are left out, so the figures for any edge that is made of them are only a rough guide.", "Coordinates of k are in the reciprocal axes of the conventional cell.", "The remaining notes are on the crystal's structure and ground state.", "A partly filled 5f shell has several states in r²SCAN, and a calculation can end in one that is up to 0.1 eV per atom above the lowest, with another gap and another ranking of the magnetic orders.", "r²SCAN puts the filled 5f levels of plutonium too high and the empty ones too low, so the real gap may be much wider than r²SCAN's.", "r²SCAN+rVV10 can choose the wrong magnetic order, or give one to a crystal that really has none."], "caution": "Some of these results are doubtful; see the notes after them.", "values": {"electron_mass_mₑ": 11, "electron_masses_by_direction_mₑ": {"in the ab plane": 7.4, "along c": "over 50"}, "electron_density_of_states_mass_mₑ": 14, "effective_density_of_conduction_states_at_300_K_per_cm3": 1.3e+21, "conduction_bottom_at": "zone-boundary point k = (0, 0.5, 1)", "distance_to_the_next_conduction_band_of_its_spin_eV": 0.07, "distance_to_the_conduction_bottom_of_the_other_spin_eV": 0.93, "hole_mass_mₑ": 0.7, "hole_masses_by_direction_mₑ": {"in the ab plane": 0.47, "along c": "over 50"}, "hole_density_of_states_mass_mₑ": 1.0, "effective_density_of_valence_states_at_300_K_per_cm3": 2.7e+19, "valence_top_at": "zone-boundary point k = (0, 0, 1.5)", "distance_to_the_next_valence_band_of_its_spin_eV": 0.48, "distance_to_the_valence_top_of_the_other_spin_eV": 1.78}, "structure": {"cell": {"a": 4.241, "c": 24.625}, "sites": [["Cs", "3a", 0, 0, 0], ["Pu", "3a", 0, 0, 0.1635], ["Se", "3a", 0, 0, 0.5629], ["S", "3a", 0, 0, 0.7723]], "relaxed_in": "r²SCAN+rVV10", "starting_structure": "a calculated one from the Alexandria database"}, "ground_state": {"method": "r²SCAN+rVV10", "program": "dft", "energy_above_hull_meV_per_atom": 25, "magnetic_order": "ferromagnetic", "kind_of_order_is_decided_in_this_method": false}, "notes_on_the_results": {"notes": ["Electrons, whose edge lies at the zone-boundary point k = (0, 0.5, 1): 7.43 mₑ in the ab plane and 140 along c, with a harmonic mean of 10.9. Their density-of-states mass, that of one band with both spins which would hold as many carriers as all their valleys do, is 13.9 mₑ. At the edge's own wavevector, the next band of its spin lies 0.30 eV higher. Among the states within 0.1 eV of the edge, that vertical distance falls to about 0.07 eV. The other spin's edge lies about 0.93 eV higher.", "Holes, whose edge lies at the zone-boundary point k = (0, 0, 1.5): 0.47 mₑ in the ab plane and 260 along c, with a harmonic mean of 0.70. Their density-of-states mass, that of one band with both spins which would hold as many carriers as all their valleys do, is 1.05 mₑ. At the edge's own wavevector, the next band of its spin lies 0.58 eV lower. Among the states within 0.1 eV of the edge, that vertical distance falls to about 0.48 eV. The other spin's edge lies about 1.78 eV lower.", "The gap of these bands, 0.38 eV, is well under HSE06's, 1.71, so their edges may be other states than the real ones, or have other shapes.", "The remaining notes are on the crystal's structure and ground state.", "The ground state's moments on plutonium are the spins alone, without the orbital moments that spin–orbit coupling brings. The real moments on plutonium, and their order, may be quite different, or they may vanish.", "The magnetic order is undecided, since the lowest states are too close to rank with confidence.", "A distortion to a lower symmetry strains the crystal by up to 0.8%, which is averaged out in the structure that is given."]}, "run_times": {"this_property": ["r²SCAN+rVV10 single point with band energies, 5 runs (4 atoms, 288 k-points, spin-polarised): from 28 s (bands at 320 k-points) to 60 s (bands at 258 k-points) on 16 vCPUs, summing to 4.0 min.", "BoltzTraP2, band interpolation and Boltzmann transport (4 atoms, 4 bands, 636 irreducible k-points): 9 s on 4 vCPUs (Intel Xeon).", "Together these used 64 vCPU-minutes."]}}